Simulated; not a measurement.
{"formula": "LiTaO3", "space_group": "R3c", "property": "shifts of the vibrations at Γ with pressure", "method": {"name": "harmonic modes at Γ, from force constants by perturbation theory in r²SCAN, in cells with 2% less and more volume, with the shape and atoms relaxed", "program": "The DFT code, with our own scripts for the modes and their slopes", "known_error": "In our tests on 14 insulators without moments, half of 62 measured slopes, all under 10 cm⁻¹ per GPa, were met within 0.4, and nine in ten within 1.1."}, "notes": ["A Grüneisen parameter is −d ln ν/d ln V, and a slope is that times the frequency over the bulk modulus, both at zero pressure and 0 K.", "In our tests, two codes' Grüneisen parameters differed by up to 0.15 for lines above 170 cm⁻¹, and mostly by up to 0.4 for those from 90 to 150, and none under 90 was compared. For a line near 90 cm⁻¹ that pressure softens fast, they were −5.9 and −4.4.", "Polar modes are taken at their transverse frequencies.", "The values leave out spin–orbit coupling.", "The remaining notes are on the crystal's structure and ground state.", "In a wide-gap oxide of Ti, V, Nb, Ta, Mo or W, the gap in r²SCAN is typically 0 to 15% below the measured edge of absorption, by our tests.", "With spin–orbit coupling a gap in r²SCAN is usually too narrow, so it needn't be nearer the real one than the gap without."], "caution": "The crystal's structure or ground state is in some doubt; see the notes after the results.", "values": {"highest_mode_slope_cm-1_per_GPa": 3.1, "highest_mode_gruneisen_parameter": 0.46, "least_gruneisen_parameter_of_modes_from_50_cm-1": 0.46, "modes": [{"frequency_cm-1": 144, "symmetry": "E", "allowed_in": "Raman and infrared", "gruneisen_parameter": 1.1, "slope_cm-1_per_GPa": 1.2, "kinetic_energy_and_motion": "Ta 55%, O 45%"}, {"frequency_cm-1": 214, "symmetry": "A1", "allowed_in": "Raman and infrared", "gruneisen_parameter": 0.77, "slope_cm-1_per_GPa": 1.2, "kinetic_energy_and_motion": "O 80%, Ta 16%"}, {"frequency_cm-1": 266, "symmetry": "A1", "allowed_in": "Raman and infrared", "gruneisen_parameter": 3.0, "slope_cm-1_per_GPa": 6.0, "kinetic_energy_and_motion": "Li 91%; stretches Li–O"}, {"frequency_cm-1": 368, "symmetry": "A1", "allowed_in": "Raman and infrared", "gruneisen_parameter": 2.27, "slope_cm-1_per_GPa": 6.3, "kinetic_energy_and_motion": "O 98%"}, {"frequency_cm-1": 383, "symmetry": "E", "allowed_in": "Raman and infrared", "gruneisen_parameter": 3.84, "slope_cm-1_per_GPa": 11.1, "kinetic_energy_and_motion": "Li 87%; stretches Li–O"}, {"frequency_cm-1": 462, "symmetry": "E", "allowed_in": "Raman and infrared", "gruneisen_parameter": 0.77, "slope_cm-1_per_GPa": 2.7, "kinetic_energy_and_motion": "O 98%"}, {"frequency_cm-1": 586, "symmetry": "E", "allowed_in": "Raman and infrared", "gruneisen_parameter": 0.92, "slope_cm-1_per_GPa": 4.1, "kinetic_energy_and_motion": "O 98%; stretches Ta–O"}, {"frequency_cm-1": 596, "symmetry": "A1", "allowed_in": "Raman and infrared", "gruneisen_parameter": 0.46, "slope_cm-1_per_GPa": 2.0, "kinetic_energy_and_motion": "O 98%; stretches Ta–O"}, {"frequency_cm-1": 668, "symmetry": "E", "allowed_in": "Raman and infrared", "gruneisen_parameter": 0.84, "slope_cm-1_per_GPa": 4.2, "kinetic_energy_and_motion": "O 96%; stretches Ta–O"}, {"frequency_cm-1": 917, "symmetry": "A2", "allowed_in": "neither Raman nor infrared", "gruneisen_parameter": 0.46, "slope_cm-1_per_GPa": 3.1, "kinetic_energy_and_motion": "O 100%; stretches Ta–O"}], "other_modes_as_cm-1_and_gruneisen_parameter": [[182, 0.89], [204, 0.73], [256, 1.3], [294, 2.2], [315, 1.52], [368, 3.88], [389, 1.82], [461, 0.63]], "bulk_modulus_GPa": 133, "percent_change_of_axes_for_1_percent_of_volume": {"a": 0.38, "c": 0.23}}, "measured": ["Measured: bulk modulus 126.36 GPa (trigonal, 298 K, adiabatic, Hill average of single-crystal elastic constants).", "Measured: bulk modulus 124.6 GPa (single crystal, 298 K, constant E, Reuss value from measured single-crystal elastic constants)."], "structure": {"cell": {"a": 5.137, "c": 13.801}, "sites": [["Li", "6a", 0, 0, 0], ["Ta", "6a", 0, 0, 0.2169], ["O", "18b", 0.0472, 0.3437, 0.2857]], "relaxed_in": "r²SCAN", "starting_structure": "a measured one from the Crystallography Open Database"}, "ground_state": {"method": "r²SCAN", "program": "dft", "energy_above_hull_meV_per_atom": 0, "magnetic_order": "none"}, "notes_on_the_results": {"notes": ["A separate calculation of its harmonic spectrum, by frozen waves, found no imaginary mode at its own wavevectors.", "The remaining notes are on the crystal's structure and ground state.", "Learned potentials relaxed some other structures of this formula and put them higher, and DFT didn't calculate them, so one may still be lower."]}, "run_times": {"this_property": ["r²SCAN relaxation in a fixed cell, 5 runs (10 atoms, 432 k-points): from 13 s (2 steps) to 27 s (6 steps) on 16 vCPUs, summing to 92 s.", "r²SCAN DFPT Γ-point phonons with their ground state, 3 runs (10 atoms, 108 k-points): 31 to 85 s each on 16 vCPUs, summing to 3.2 min.", "Together these used 76 vCPU-minutes."]}}